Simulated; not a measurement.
{"formula": "Gd4Hf3O12", "space_group": "P-1", "property": "lattice thermal conductivity", "of": {"temperature_K": 300}, "method": {"name": "the phonons' Boltzmann equation with three-phonon, four-phonon and isotope scattering but none by spins, and wave-like tunnelling between branches, on forces from r²SCAN", "program": "The DFT code, phono3py 4.13 and FourPhonon 1.3, with our own scripts for the force constants", "known_error": "In our test of r²SCAN near 300 K on 44 crystals that are bonded in three dimensions, it lay typically 13% above single crystals' measured values and 50% above polycrystals', and one in ten was off by a factor of 2. None of those was a metal or a magnet, or held hydrogen."}, "notes": ["The crystal is taken as perfectly ordered, and any mixing of its elements on one kind of site, as in a solid solution, would usually lower the conductivity, and greatly if their masses differ widely.", "The conductivity is a mean over directions, for the perfect lattice as it is at 0 K, whether or not that survives to this temperature.", "The force constants were fitted to the forces in 70 randomly displaced supercells, with Born charges found by perturbation theory with PBEsol, on the crystal as relaxed in that.", "The forces are those of the antiferromagnetic state that was calculated, at 0 K. Heat that the spins carry is left out, and so is their scattering of phonons. That scattering would lower the lattice's part, above all where the spins are disordered. In our test at 300 K, MnF₂, MnO and MnTe, and NiO and Fe₂O₃ with a U, came out at 0.7 to 1.4 times their measured conductivities, but Cr₂O₃ at 3.4 times.", "The strongest bonds set the cubic forces' share, which says little of a loosely held atom.", "The carriers' medians are weighted by the heat that each mode carries, and that of the free path needn't be the product of the other two. These medians follow whichever modes still carry the heat, so more scattering can raise them.", "Branches are counted from the lowest at each wavevector.", "The phonons' mesh has 343 wavevectors, and a listed mode's share of the heat is that of all its equivalent wavevectors together. The modes nearest Γ also stand for the longer waves that the mesh misses, so their shares, and those of the lowest frequencies, depend on the mesh.", "Tunnelling between branches is in the conductivity, and is left out of the shares of the heat and of the medians.", "The grains' walls are taken to scatter every phonon. The values by axis within one grain have the bulk crystal's tunnelling.", "An element's sites are numbered in the order in which the structure lists them.", "The heat capacity and the diffusivity too are the vibrations' alone.", "Wavevectors q are in the reciprocal axes of the conventional cell.", "The values leave out spin–orbit coupling.", "The remaining notes are on the crystal's structure and ground state.", "The gap in r²SCAN is typically 20 to 30% too narrow, by our tests.", "r²SCAN can choose the wrong magnetic order, or give one to a crystal that really has none."], "caution": "The crystal's structure or ground state is in some doubt; see the notes after the results.", "structure": {"cell": {"a": 6.347, "b": 6.406, "c": 6.63, "alpha": 99.9, "beta": 97.92, "gamma": 99.96}, "sites": [["Gd", "2i", 0.3003, 0.1344, 0.6093], ["Gd", "2i", 0.384, 0.6996, 0.8677], ["Hf", "1a", 0, 0, 0], ["Hf", "2i", 0.1527, 0.6004, 0.334], ["O", "2i", 0.0114, 0.6813, 0.8724], ["O", "2i", 0.0797, 0.9045, 0.2949], ["O", "2i", 0.1668, 0.4303, 0.5738], ["O", "2i", 0.3116, 0.0638, 0.9412], ["O", "2i", 0.4056, 0.8079, 0.5623], ["O", "2i", 0.4117, 0.584, 0.1824]], "relaxed_in": "r²SCAN", "starting_structure": "a guess, made by putting other elements into another crystal's structure, and relaxing or resizing it with learned potentials"}, "values": {"conductivity_W_per_m_K": 6.8, "conductivity_by_axis_W_per_m_K": {"a": 6.9, "b": 7.5, "c": 5.7}, "principal_conductivities_W_per_m_K": [5.6, 6.8, 7.9], "isotopically_pure_conductivity_W_per_m_K": 6.8, "conductivity_in_100_nm_grains_W_per_m_K": 4.1, "conductivity_by_axis_within_one_100_nm_grain_W_per_m_K": {"a": 4.1, "b": 4.5, "c": 3.5}, "frequency_below_which_heat_is_carried_in_100_nm_grains_cm-1": {"50%": 69, "90%": 173}, "percent_of_heat_by_the_lowest_three_branches_in_100_nm_grains": 61, "lattice_thermal_diffusivity_mm2_per_s": 2.8, "isochoric_heat_capacity_MJ_per_m3_K": 2.44, "heat_carriers": {"median_free_path_nm": 73, "median_speed_km_per_s": 2.8, "median_lifetime_ps": 19, "percent_of_heat_capacity_that_carries_half_the_heat": 0.59}, "frequency_below_which_heat_is_carried_cm-1": {"50%": 54, "90%": 138}, "percent_of_heat_by_frequency_cm-1": {"0 to 40": 30, "40 to 60": 28, "60 to 80": 16, "80 to 100": 7, "100 to 120": 4, "120 to 140": 5, "140 to 160": 3, "160 to 180": 1, "180 to 200": 1, "over 200": 5}, "percent_of_heat_by_branch": {"1": 25, "2": 29, "3": 21, "4": 3, "5": 2, "6": 1, "7 to 57": 18}, "modes_that_carry_the_most_heat": [{"branch": 3, "at": "q = (0, 1/7, 0)", "equivalent_wavevectors": 2, "frequency_cm-1": 45, "speed_km_per_s": 5.7, "lifetime_ps": 40, "percent_of_heat": 3.5}, {"branch": 3, "at": "q = (1/7, 0, 0)", "equivalent_wavevectors": 2, "frequency_cm-1": 43, "speed_km_per_s": 5.5, "lifetime_ps": 38, "percent_of_heat": 3.0}, {"branch": 1, "at": "q = (1/7, 0, 0)", "equivalent_wavevectors": 2, "frequency_cm-1": 23, "speed_km_per_s": 3.0, "lifetime_ps": 110, "percent_of_heat": 2.5}, {"branch": 1, "at": "q = (0, 0, 1/7)", "equivalent_wavevectors": 2, "frequency_cm-1": 22, "speed_km_per_s": 2.9, "lifetime_ps": 100, "percent_of_heat": 2.2}, {"branch": 1, "at": "q = (0, 1/7, 0)", "equivalent_wavevectors": 2, "frequency_cm-1": 23, "speed_km_per_s": 3.0, "lifetime_ps": 90, "percent_of_heat": 2.1}, {"branch": 2, "at": "q = (1/7, 0, 0)", "equivalent_wavevectors": 2, "frequency_cm-1": 25, "speed_km_per_s": 3.2, "lifetime_ps": 75, "percent_of_heat": 2.1}, {"branch": 2, "at": "q = (0, 1/7, 0)", "equivalent_wavevectors": 2, "frequency_cm-1": 26, "speed_km_per_s": 3.3, "lifetime_ps": 69, "percent_of_heat": 2.0}, {"branch": 3, "at": "q = (1/7, −1/7, 0)", "equivalent_wavevectors": 2, "frequency_cm-1": 56, "speed_km_per_s": 5.5, "lifetime_ps": 24, "percent_of_heat": 2.0}], "heat_capacity_weighted_anharmonic_linewidth_percent_of_frequency": 1.9, "cubic_forces_at_classical_thermal_displacements_percent_of_harmonic": 14, "four_phonon_percent_of_heat_carrying_phonons_scattering": 4, "tunnelling_percent_of_conductivity": 7}, "ground_state": {"method": "r²SCAN", "program": "dft", "energy_above_hull_meV_per_atom": 0, "magnetic_order": "antiferromagnetic", "kind_of_order_is_decided_in_this_method": false}, "notes_on_the_results": {"notes": ["The direction of the lowest principal value lies 10° from c.", "The conductivity would be 4% higher without four-phonon scattering, and unchanged in the relaxation-time approximation.", "Our own correction for the longest sound waves, which phono3py's mesh samples poorly, gives 17% of the conductivity.", "Tunnelling isn't calculated again for the mean values without four-phonon scattering, with one isotope of each element and in grains, but is held at 0.46 W/(m K).", "By the fitted force constants, the lowest optical mode at Γ is 94 cm⁻¹, with 49% of its kinetic energy on Hf (49% on Hf2) and 42% on Gd (36% on Gd2); and the lowest mode of the waves that double the cell, at q = (0, 0, 1/2), is 61 cm⁻¹, with 46% of its kinetic energy on Hf (32% on Hf1 and 15% on Hf2), 40% on Gd (37% on Gd2) and 14% on O.", "A separate calculation of its harmonic spectrum, by frozen waves, found no imaginary mode at its own wavevectors.", "The remaining notes are on the crystal's structure and ground state.", "Learned potentials relaxed some other structures of this formula and put them higher, and DFT didn't calculate them, so one may still be lower.", "The magnetic order is undecided, since the lowest states are too close to rank with confidence."]}, "run_times": {"this_property": ["Drawing of randomly displaced supercells: 5 s on 4 vCPUs (AMD EPYC).", "r²SCAN single point, 74 runs (spin-polarised): from 34 s (114 atoms, 2 k-points) to 6.5 min (190 atoms, 6 k-points) on 16 vCPUs (AMD EPYC), summing to 1.8 h.", "PBEsol single point, 2 runs (38 atoms, spin-polarised): 17 s (24 k-points) and 46 s (96 k-points) on 16 vCPUs (AMD EPYC).", "PBEsol relaxation (38 atoms, 24 k-points, spin-polarised, 6 steps): 43 s on 16 vCPUs (AMD EPYC).", "PBEsol single point with band energies, 2 runs (38 atoms, 96 k-points, spin-polarised): 66 s (bands at 52 k-points) and 2.0 min (bands at 107 k-points) on 16 vCPUs (AMD EPYC).", "PBEsol DFPT permittivity and Born charges with their ground state (38 atoms, 24 k-points, 32-point k-mesh for the field's response in a reduced basis, spin-polarised): 14 min on 16 vCPUs (AMD EPYC).", "phono3py and FourPhonon, phonon Boltzmann transport with three-phonon scattering and randomly sampled four-phonon processes, after a fit of force constants to given forces (19 atoms, 343 three-phonon q-points): 12 min on 16 vCPUs (Intel Xeon).", "Together these used 36 vCPU-hours."]}}